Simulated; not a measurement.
{"formula": "Mg2RhIr", "space_group": "Fm-3m", "property": "Bader charges", "method": {"name": "r²SCAN, with Bader's analysis of the density", "program": "our DFT code", "known_error": "In our tests on over 100 crystals, our DFT code's and VASP's mean charges of an element differed by 0.01 e in the median, and by about 0.3 e at most, in perchlorates, where our DFT code's match a calculation with all the electrons."}, "notes": ["A Bader charge is not an oxidation state: in a salt it's usually smaller, and in an alloy it also counts how the atoms share the space.", "Our own script averages the atoms' charges, and gives any maximum of the density on a bond between two like atoms of a non-metal or metalloid to those atoms.", "Electrons between the atoms, as in an electride, count as an atom's unless the density has a maximum there.", "The values leave out spin–orbit coupling."], "structure": {"cell": {"a": 6.182}, "sites": [["Mg", "8c", 0.25, 0.25, 0.25], ["Rh", "4a", 0, 0, 0], ["Ir", "4b", 0.5, 0.5, 0.5]], "relaxed_in": "r²SCAN", "starting_structure": "a calculated one from the Alexandria database"}, "values": {"mean_charges_e": {"Mg": 1.6, "Rh": -1.25, "Ir": -1.95}, "mean_basin_volumes_Å3": {"Mg": 4.9, "Rh": 22.3, "Ir": 26.9}}, "ground_state": {"method": "r²SCAN", "program": "our DFT code", "energy_above_hull_meV_per_atom": 52, "magnetic_order": "none"}, "run_times": {"this_property": ["Our DFT code, r²SCAN single point with Bader charges (4 atoms, 15×15×15 k-mesh): 12 s on 4 vCPUs (Intel Xeon)."]}}